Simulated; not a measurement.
{"formula": "MnCrN2", "space_group": "I-42d", "property": "electric field gradients and quadrupole couplings", "method": {"name": "r²SCAN", "program": "dft", "known_error": "In our tests on 74 crystals, none a known magnet or with a U, 83 quadrupole couplings lay typically 10% from the measured ones, but small ones can be far off, and in four salts with nearly degenerate d orbitals Fe's Mössbauer splittings were mostly 1.6 to 3 times too large."}, "notes": ["The gradients are for atoms at rest. Vzz is the tensor's principal value of largest size. A coupling is the size of eQVzz/h, for the isotope's tabulated quadrupole moment Q (Stone, IAEA, INDC(NDS)-0833, 2021).", "The remaining notes are on the crystal's structure and ground state.", "r²SCAN can give a metal moments that are too large, or that the real one lacks, and can choose the wrong order."], "caution": "Some of these results are doubtful; see the notes after them.", "structure": {"cell": {"a": 4.474, "c": 8.836}, "sites": [["Mn", "4a", 0, 0, 0], ["Cr", "4b", 0, 0, 0.5], ["N", "8d", 0.2761, 0.25, 0.125]], "relaxed_in": "r²SCAN", "starting_structure": "a calculated one from the Alexandria database"}, "values": {"sites": {"Mn": {"Vzz_1e21_V_per_m2": 1.4, "asymmetry": 0.0, "Vzz_axis": "along c", "isotope": "55Mn", "quadrupole_coupling_size_MHz": 11.2, "highest_NQR_line_MHz": 3.36}, "Cr": {"Vzz_1e21_V_per_m2": -1.51, "asymmetry": 0.0, "isotope": "53Cr", "quadrupole_coupling_size_MHz": 5.49, "highest_NQR_line_MHz": 2.75}, "N": {"Vzz_1e21_V_per_m2": 0.34, "asymmetry": 0.16, "isotope": "14N", "quadrupole_coupling_size_MHz": 0.169, "highest_NQR_line_MHz": 0.134}}}, "ground_state": {"method": "r²SCAN", "program": "dft", "energy_above_hull_meV_per_atom": 98, "magnetic_order": "ferrimagnetic"}, "notes_on_the_results": {"notes": ["By Löwdin's projections, Mn's d orbitals hold 5.34 electrons, and dxy + dx²−y² − (dxz + dyz)/2 − dz² is +0.04, with z along the axis of Vzz. These counts move charge from anions to cations, so they compare only between sites with like neighbours, and to about 0.03 electron. A positive imbalance makes Vzz more positive, but uneven p orbitals, which aren't counted, often outweigh it.", "At Cr and N, a coarser mesh of k-points may change the gradient by up to a quarter, or by 0.04 × 10²¹ V/m² where it is small.", "The gradients are those of the magnetic state, whose order, uneven filling of the orbitals or slight distortion can give a site a gradient or an asymmetry that the structure's symmetry forbids. Where it makes a site's atoms differ, the largest is given. Vzz runs from −1.51 to −0.69 at Cr. An NQR line leaves out the hyperfine field of that order, which would split it."]}, "run_times": {"this_property": ["r²SCAN single point with electric field gradients, 2 runs (8 atoms, spin-polarised): 1.9 min (2,000 k-points) and 3.1 min (4,500 k-points) on 16 vCPUs (Intel Xeon).", "r²SCAN single point (8 atoms, 972 k-points, spin-polarised): 61 s on 16 vCPUs (Intel Xeon).", "Together these used 97 vCPU-minutes."]}}